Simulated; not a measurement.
{"formula": "CaLa2Cu", "space_group": "P4mm", "property": "orbital make-up of the electronic states", "method": {"name": "r²SCAN, with Löwdin's projections of the states", "program": "our DFT code", "known_error": "In our tests on 61 crystals, our DFT code and VASP agreed within 0.05 eV on a centre and 1 point on a share nine times in ten, but another choice of orbitals often changes a share by 10 to 60% of itself, and typically moves a centre by 0.1 eV, or by 0.3 for an early metal's d and 0.7 for a metal's p."}, "notes": ["Our DFT code projects the states on free atoms' orbitals, made orthogonal by Löwdin's method, and our own script averages over energy, so counts and shares are approximate.", "A shell's centre is the mean energy of the middle 80% of its filled states, over all its element's atoms, and its marks are the means around their 10% and 90% points. Its count includes its share of the bonds, so a formally empty shell has one too.", "Energies are from the Fermi level, and states are counted down to −12 eV, or −17 for La 5d. A shell may have gaps between its marks, so its centre is a mean and needn't be a level. Weight in a distant band can pull a mark far out, and the centre too.", "Densities of states are of both spins, and are converged to about 5%, except beside narrow peaks and in dips. Those at the Fermi level are averaged over about 0.1 eV, so beside a steep edge they take in its tail.", "The rest of the states lies in shells that aren't named, such as most elements' outer s, or in no orbital, as between the atoms. Most metals' empty p shells aren't projected on, so their neighbours' counts and shares take in part of that weight.", "The empty d shell of Ca is projected on for the shares, and not for the counts.", "The d shells of Ca and La are wide enough to take in part of the neighbours' states, so their weight in the filled states and at the Fermi level can be too high.", "The f shell of La is empty in the free atom, so its count is mixed in from other states, and its weight in the filled states and at the Fermi level depends much on the projection."], "caution": "The crystal's structure or ground state is in some doubt; see the notes after the results.", "values": {"filled_shells": {"La 5d": {"electrons_per_atom": 2.5, "centre_eV": -1.03, "lower_mark_eV": -2.9, "upper_mark_eV": -0.2}, "La 4f": {"electrons_per_atom": 0.1, "centre_eV": -0.81, "lower_mark_eV": -2.8, "upper_mark_eV": -0.1}, "Cu 3d": {"electrons_per_atom": 9.8, "centre_eV": -2.94, "lower_mark_eV": -3.2, "upper_mark_eV": -2.7}}, "states_at_the_fermi_level_per_eV_per_atom": 1.04, "mean_states_per_eV_per_atom_in_ranges_from_the_fermi_level": {"−1.5 to 0 eV": 0.99, "−0.3 to 0 eV": 1.05, "0 to 0.3 eV": 1.05, "0 to 1.5 eV": 1.22}, "shares_at_the_fermi_level_percent": {"La 5d": 59, "Ca 3d": 14, "La 4f": 6, "Cu 3d": 2, "the rest": 19}, "states_at_the_fermi_level_per_eV_per_atom_of_its_element": {"Ca 3d": 0.58, "La 5d": 1.23, "La 4f": 0.12, "Cu 3d": 0.099}}, "structure": {"cell": {"a": 3.649, "c": 9.323}, "sites": [["Ca", "1a", 0, 0, 0], ["La", "1a", 0, 0, 0.376], ["La", "1b", 0.5, 0.5, 0.6617], ["Cu", "1b", 0.5, 0.5, 0.1936]], "relaxed_in": "r²SCAN", "starting_structure": "a calculated one from the Alexandria database"}, "ground_state": {"method": "r²SCAN", "program": "our DFT code", "energy_above_hull_meV_per_atom": 77, "magnetic_order": "ferromagnetic", "kind_of_order_is_decided_in_this_method": false}, "notes_on_the_results": {"notes": ["Within 1.5 eV of the Fermi level the density of states, per eV and atom and averaged over about 0.1 eV, is highest (1.67) at +1.40 eV. Within 1.5 eV of the Fermi level it is lowest (0.66) at the lower end of that range.", "The remaining notes are on the crystal's structure and ground state.", "The magnetic order is undecided, since the lowest states are too close to rank with confidence. DFT often gives a metal weak moments that the real one lacks, so this one's may not be real."]}, "run_times": {"this_property": ["Our DFT code, r²SCAN single point with density of states, 2 runs (4 atoms, 400 k-points, 2,268-point k-mesh for the density of states, spin-polarised): 2.4 to 2.5 min each on 4 vCPUs (AMD EPYC).", "Our DFT code, r²SCAN single point with density of states, 2 runs (4 atoms, 1,350 k-points, 2,268-point k-mesh for the density of states, spin-polarised): 70 s to 1.9 min each on 16 vCPUs.", "Together these used 68 vCPU-minutes.", "Of these, the runs added for the analysis of the shells (methods run: r²SCAN) used 40 vCPU-minutes.", "Of these, the runs added for the analysis of the Fermi level (methods run: r²SCAN) used 28 vCPU-minutes.", "A calculation may also rest on runs that weren't added for it."]}}